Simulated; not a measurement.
{"material": "amorphous Al₃₇Si₃₄La₂₉ oxide", "nominal_atomic_percent": {"Al": 13.86, "La": 10.86, "O": 62.55, "Si": 12.73}, "how_its_cells_were_made": "The learned potential PET-MAD-S 1.6 cooled 6 melts of about 102 atoms (starting temperature 3900 to 4200 K) at 85 to 93 K/ps, with its pressure corrected to DFT's, to 45% of their starting temperature, and then to 300 K in a few ps. VASP, in r²SCAN+rVV10 without spin, then relaxed each glass's atoms and volume at 0 K. Springs kept the hot anions from pairing. So fast a quench leaves more disorder than a real glass has, and the composition may really crystallise or unmix.", "cell": "Number 6 of 6. One cell's values scatter about the glass's.", "atoms_in_the_cell": {"Al": 13, "La": 11, "O": 62, "Si": 13}, "structure": {"method": "A learned potential's quench, last relaxed in r²SCAN+rVV10 by our DFT code.", "cubic_cell_side_angstrom": 10.952, "positions_angstrom": {"Al": [[2.38, 0.18, 9.56], [7.58, 7.75, 3.11], [2.8, 10.31, 6.59], [8.79, 8.99, 0.85], [5.91, 4.31, 3.32], [7.07, 8.25, 9.1], [3.04, 4.67, 3.31], [8.73, 0.41, 7.71], [6.07, 7.71, 0.7], [2.18, 2.33, 7.37], [4.42, 5.4, 0.6], [0.1, 7.31, 10.28], [1.92, 8.41, 4.89]], "La": [[10.78, 2.01, 2.56], [9.28, 5.48, 1.65], [1.76, 9.58, 1.44], [0.35, 4.94, 6.08], [4.88, 9.39, 4.06], [5.44, 10.92, 0.6], [4.64, 1.99, 5.25], [3.22, 7.76, 8.84], [10.44, 3.47, 9.47], [6.59, 6.08, 6.05], [4.81, 2.71, 9.43]], "O": [[8.04, 7.51, 7.86], [10.1, 4.0, 4.15], [4.6, 6.05, 7.11], [8.36, 2.09, 4.18], [8.66, 3.21, 1.67], [5.55, 8.86, 8.41], [9.59, 6.75, 6.13], [9.7, 7.53, 0.43], [2.72, 5.19, 4.99], [9.68, 9.16, 5.08], [1.76, 5.25, 2.21], [9.49, 1.55, 0.02], [6.48, 7.65, 4.45], [3.25, 10.37, 10.87], [9.8, 5.27, 8.05], [3.28, 8.63, 5.97], [1.15, 9.83, 5.71], [6.85, 2.03, 10.69], [6.11, 2.41, 7.09], [3.41, 3.6, 7.0], [0.7, 0.54, 9.96], [8.6, 2.2, 8.09], [7.61, 4.73, 3.7], [7.66, 0.88, 1.91], [6.04, 2.58, 3.08], [7.22, 10.57, 7.42], [10.16, 10.12, 0.68], [2.97, 4.7, 10.86], [5.43, 8.94, 1.83], [8.5, 4.73, 10.48], [1.75, 1.03, 1.82], [4.57, 5.05, 2.37], [4.06, 2.05, 0.78], [0.62, 7.25, 4.7], [8.18, 9.18, 2.41], [10.61, 7.66, 8.62], [5.26, 0.41, 9.11], [0.66, 3.38, 0.7], [9.97, 0.38, 6.5], [0.64, 3.12, 7.46], [1.61, 8.09, 10.54], [8.16, 3.92, 6.09], [4.68, 10.69, 6.55], [6.77, 6.7, 9.89], [0.44, 5.61, 10.74], [2.74, 1.79, 8.93], [5.76, 4.56, 10.73], [7.26, 8.98, 10.73], [6.39, 0.34, 4.31], [4.06, 0.46, 2.88], [9.25, 10.58, 9.18], [4.52, 7.06, 0.11], [2.09, 5.9, 7.39], [6.98, 4.42, 8.38], [9.15, 6.99, 3.62], [2.52, 9.94, 8.28], [5.27, 4.4, 4.93], [3.01, 2.89, 3.23], [2.63, 8.71, 3.34], [7.13, 6.69, 1.73], [2.55, 1.12, 6.18], [10.81, 0.28, 3.91]], "Si": [[1.53, 4.74, 0.67], [3.33, 5.2, 6.57], [3.23, 1.65, 2.12], [7.06, 5.12, 9.91], [7.11, 1.38, 3.38], [5.67, 10.45, 7.84], [10.17, 0.15, 10.36], [8.06, 2.04, 0.75], [7.48, 3.15, 7.42], [10.01, 7.63, 4.81], [10.63, 10.49, 5.32], [8.56, 3.67, 4.5], [9.51, 6.84, 7.8]]}}, "density": {"method": "The volume that VASP's r²SCAN+rVV10 gave after the learned potential's quench.", "known_error": "It was 4% from the measured density (root mean square) in 45 oxide glasses and dense films.", "g_per_cm3": 4.09}, "thermal_conductivity": {"method": "Calculated by the harmonic theory of Allen and Feldman, in r²SCAN+rVV10 without spin, by our plane-wave PAW DFT code. That relaxed the cell's atoms again at its volume, to 0.003 eV/Å, and found its force constants by perturbation theory, at 500 eV and Γ. They were interpolated to 4×4×4 wavevectors, with the long-ranged forces of the Born charges. A mode's diffusivity sums its couplings to the others by the heat flux, and we gave that sum's delta function a Gaussian's standard deviation of 1.3 meV, which is four spacings of the lower half of the modes. The modes have Bose–Einstein statistics, and the structure is frozen at every temperature. Anharmonicity, the long free paths of sound waves, any electrons' heat and a film's interfaces are left out.", "known_error": "It usually reads low, and it failed its check on films. For about 55 bulk oxide glasses at room temperature, it gave a median 0.8 of the measured value, and 0.65 to 1.1 for eight in ten. About a quarter of those were measured as diffusivities, which we multiplied by our own heat capacities. For 19 oxide and nitride films the median was 0.8 too, but that range was 0.5 to 1.6, and it predicted the changes between one laboratory's films no better than assuming none. In–Zn and In–Ga–Zn oxides read 0.45 to 0.75, and no oxide of Hf or Zr could be checked. Other temperatures are nearly unchecked, and the cold values can be much lower still, as Si₃N₄'s was at 100 K.", "at_300_k_w_per_m_k": 0.751, "along_x_y_and_z_at_300_k_w_per_m_k": [0.764, 0.669, 0.819], "by_temperature_w_per_m_k": {"100 K": 0.378, "150 K": 0.521, "200 K": 0.623, "250 K": 0.696, "300 K": 0.751, "400 K": 0.822, "500 K": 0.865, "600 K": 0.891}}, "dielectric_response": {"method": "Perturbation theory in r²SCAN+rVV10 by our DFT code, on a shifted 2×2×2 mesh, with the ions' part from the harmonic modes at Γ. One soft mode can dominate that part in a cell.", "known_error": "These weren't themselves checked against measurements. In 356 oxide cells both constants were a median 2% above those of a method in VASP, whose static constant erred by about 25% against measured oxides. That one was 1.6 to 1.8 times too high for five of nine films with much La or Zr, and only 0.4 to 0.6 of the four highest measured constants, those of Nb₂O₅, SrTa₂O₆, LaLuO₃ and a bismuth borate.", "electronic_dielectric_constant": 3.07, "static_dielectric_constant": 11.3, "mean_born_charges_e": {"Al": 2.73, "La": 3.98, "O": -1.95, "Si": 3.2}}, "run_times": ["r²SCAN+rVV10 relaxation, perturbation theory with a field and Allen–Feldman sums in our DFT code (99 atoms): 419 s on 16 vCPUs (AMD EPYC)."]}